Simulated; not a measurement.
{"formula": "Y4Ni11In20", "space_group": "C2/m", "property": "electric field gradients and quadrupole couplings", "method": {"name": "r²SCAN", "program": "our DFT code", "known_error": "In our tests on 74 crystals, 83 quadrupole couplings of various elements lay typically 10% from the measured ones, and within 25% four times in five, though small ones can be far off."}, "notes": ["The gradients are for atoms at rest. Vzz is the tensor's principal value of largest size. A coupling is the size of eQVzz/h, for the isotope's tabulated quadrupole moment Q (Stone, IAEA, INDC(NDS)-0833, 2021). A site's number counts its element's sites in the structure's order.", "Spin–orbit coupling is left out, which can move the gradients at and beside In. In our tests it moved some heavy elements' by next to nothing, and Bi's in Bi₂Se₃ by over half."], "caution": "Some of these results are doubtful; see the notes after them.", "structure": {"cell": {"a": 22.503, "b": 4.311, "c": 16.522, "beta": 124.69}, "sites": [["Y", "4i", 0.2718, 0, 0.6753], ["Y", "4i", 0.3818, 0, 0.1684], ["Ni", "2a", 0, 0, 0], ["Ni", "4i", 0.0056, 0, 0.694], ["Ni", "4i", 0.1525, 0, 0.3791], ["Ni", "4i", 0.2482, 0, 0.8838], ["Ni", "4i", 0.3657, 0, 0.3982], ["Ni", "4i", 0.4774, 0, 0.9001], ["In", "4i", 0.0405, 0, 0.8781], ["In", "4i", 0.1024, 0, 0.4917], ["In", "4i", 0.1107, 0, 0.1903], ["In", "4i", 0.1278, 0, 0.6961], ["In", "4i", 0.2037, 0, 0.0024], ["In", "4i", 0.2543, 0, 0.2096], ["In", "4i", 0.2977, 0, 0.4969], ["In", "4i", 0.3857, 0, 0.9489], ["In", "4i", 0.4364, 0, 0.71], ["In", "4i", 0.4906, 0, 0.405]], "relaxed_in": "r²SCAN", "starting_structure": "a measured one from the Crystallography Open Database"}, "values": {"sites": {"Y1": {"Vzz_1e21_V_per_m2": 4.48, "asymmetry": 0.55}, "Y2": {"Vzz_1e21_V_per_m2": 5.69, "asymmetry": 0.31}, "Ni1": {"Vzz_1e21_V_per_m2": 2.57, "asymmetry": 0.39, "isotope": "61Ni", "quadrupole_coupling_size_MHz": 10.1, "highest_NQR_line_MHz": 5.17}, "Ni2": {"Vzz_1e21_V_per_m2": -1.34, "asymmetry": 0.31, "isotope": "61Ni", "quadrupole_coupling_size_MHz": 5.23, "highest_NQR_line_MHz": 2.66}, "Ni3": {"Vzz_1e21_V_per_m2": 0.99, "asymmetry": 0.97, "isotope": "61Ni", "quadrupole_coupling_size_MHz": 3.87, "highest_NQR_line_MHz": 2.22}, "Ni4": {"Vzz_1e21_V_per_m2": -1.05, "asymmetry": 0.64, "isotope": "61Ni", "quadrupole_coupling_size_MHz": 4.1, "highest_NQR_line_MHz": 2.18}, "Ni5": {"Vzz_1e21_V_per_m2": -0.64, "asymmetry": 0.3, "isotope": "61Ni", "quadrupole_coupling_size_MHz": 2.5, "highest_NQR_line_MHz": 1.27}, "Ni6": {"Vzz_1e21_V_per_m2": -1.24, "asymmetry": 0.8, "isotope": "61Ni", "quadrupole_coupling_size_MHz": 4.86, "highest_NQR_line_MHz": 2.68}, "In1": {"Vzz_1e21_V_per_m2": -13.1, "asymmetry": 0.78, "Vzz_axis": "towards a neighbouring Ni", "isotope": "115In", "quadrupole_coupling_size_MHz": 244, "highest_NQR_line_MHz": 38.6}, "In2": {"Vzz_1e21_V_per_m2": -8.04, "asymmetry": 0.75, "Vzz_axis": "towards a neighbouring Ni", "isotope": "115In", "quadrupole_coupling_size_MHz": 150, "highest_NQR_line_MHz": 23.9}, "In3": {"Vzz_1e21_V_per_m2": -11.7, "asymmetry": 0.86, "Vzz_axis": "towards a neighbouring Ni", "isotope": "115In", "quadrupole_coupling_size_MHz": 219, "highest_NQR_line_MHz": 34.3}, "In4": {"Vzz_1e21_V_per_m2": 4.7, "asymmetry": 0.82, "Vzz_axis": "at 81° to its shortest bond (to Ni)", "isotope": "115In", "quadrupole_coupling_size_MHz": 87.8, "highest_NQR_line_MHz": 13.8}, "In5": {"Vzz_1e21_V_per_m2": 8.59, "asymmetry": 0.42, "Vzz_axis": "along a", "isotope": "115In", "quadrupole_coupling_size_MHz": 160, "highest_NQR_line_MHz": 26.3}, "In6": {"Vzz_1e21_V_per_m2": 10.0, "asymmetry": 0.33, "Vzz_axis": "at 89° to its shortest bond (to Ni)", "isotope": "115In", "quadrupole_coupling_size_MHz": 187, "highest_NQR_line_MHz": 30.9}, "In7": {"Vzz_1e21_V_per_m2": -3.93, "asymmetry": 0.75, "Vzz_axis": "at 62° to its shortest bond (to Ni)", "isotope": "115In", "quadrupole_coupling_size_MHz": 73.4, "highest_NQR_line_MHz": 11.7}, "In8": {"Vzz_1e21_V_per_m2": -17.2, "asymmetry": 0.79, "Vzz_axis": "towards a neighbouring Ni", "isotope": "115In", "quadrupole_coupling_size_MHz": 322, "highest_NQR_line_MHz": 50.8}, "In9": {"Vzz_1e21_V_per_m2": 6.38, "asymmetry": 0.37, "Vzz_axis": "towards a neighbouring Ni", "isotope": "115In", "quadrupole_coupling_size_MHz": 119, "highest_NQR_line_MHz": 19.6}, "In10": {"Vzz_1e21_V_per_m2": -1.49, "asymmetry": 0.81, "Vzz_axis": "at 59° to its shortest bond (to Ni)", "isotope": "115In", "quadrupole_coupling_size_MHz": 27.8, "highest_NQR_line_MHz": 4.37}}}, "ground_state": {"method": "r²SCAN", "program": "our DFT code", "energy_above_hull_meV_per_atom": 11, "magnetic_order": "none"}, "notes_on_the_results": {"notes": ["By Löwdin's projections, In1's p orbital along the axis of Vzz holds 0.89 electrons, and the two across it 0.72 each on average; In3's p orbital along the axis of Vzz holds 0.87 electrons, and the two across it 0.71 each on average; In8's p orbital along the axis of Vzz holds 0.87 electrons, and the two across it 0.62 each on average. These counts move charge from anions to cations, so they compare only between sites with like neighbours, and to about 0.03 electron. In our tests such counts followed large changes of a gradient, but not always those of about 10%.", "The gradient at Ni1, Ni2, Ni3, Ni4, Ni5 and Ni6 is less sure than the known error says. In our repeats of gradients over 0.3 × 10²¹ V/m² that passed our other checks, our DFT code's and VASP's sizes differed by over a quarter at 17 of 48 sites of Ni and 12 of 44 of Ir, against 4% of all others.", "At Y1, Y2, Ni1, Ni2, Ni3, Ni4, Ni5 and Ni6, a coarser mesh of k-points may change the gradient by up to a quarter, or by 0.04 × 10²¹ V/m² where it is small.", "Where the asymmetry is near 1, Vzz's sign and axis say little."]}, "run_times": {"this_property": ["Our DFT code, r²SCAN single point with electric field gradients, 2 runs (35 atoms): 92 s (96 k-points) and 2.0 min (192 k-points) on 16 vCPUs (AMD EPYC).", "Our DFT code, r²SCAN single point (35 atoms, 144 k-points): 2.1 min on 16 vCPUs (AMD EPYC).", "Together these used 90 vCPU-minutes."]}}